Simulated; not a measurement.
{"formula": "CrB", "space_group": "Cmcm", "property": "relaxed structure and ground state", "method": {"name": "PBE0", "program": "dft", "in_general": "The crystal is relaxed with density functional theory in a plane-wave PAW code, using PBE0, a hybrid functional with a quarter of exact exchange, with spin. DFT starts from a learned potential's guess (PET-MAD or PET-OMat) where that lies near the starting structure, and from the starting structure too where the guess goes far. A few collinear magnetic orders are tried wherever a moment survives, and the relaxation keeps the starting symmetry unless such an order lowers it. All this is at 0 K, for perfectly ordered crystals, without zero-point energy, spin–orbit coupling, a Hubbard U or long-range dispersion forces. Here r²SCAN relaxes each crystal first and searches its magnetic orders. PBE0 then relaxes it again on a coarser k-mesh, and its energy is corrected to the usual mesh by the change that r²SCAN shows between the two. In HSE06, where we tested it, that leaves an error of about 2 meV per atom in an insulator, and up to 20 in a metal. Where both functionals give a crystal no moments and a gap of over 0.15 eV, and r²SCAN shows that the coarser mesh displaces its structure, that is corrected in the same way.", "caveats": ["In a magnetic alloy or element, PBE0 has several states of the d orbitals, and one of lower symmetry may lie below this one. In our tests in HSE06 one did in four of eight such metals, by 0.04 to 0.21 eV per atom."]}, "notes": ["In a magnetic alloy or element, PBE0 has several states of the d orbitals, and one of lower symmetry may lie below this one. In our tests in HSE06 one did in four of eight such metals, by 0.04 to 0.21 eV per atom.", "PBE0 began from r²SCAN's result, and ran on a coarser k-mesh. Its energy is corrected to the usual mesh by the change that r²SCAN shows between the two, which in a metal leaves it uncertain by 5 to 20 meV per atom."], "values": {"volume_Å3_per_atom": 8.34, "density_g_per_cm3": 6.26, "formation_energy_eV_per_atom": -0.091, "band_gap_eV": 0.0, "magnetic_order": "ferrimagnetic", "net_spin_moment_μB_per_formula_unit": 0.08, "largest_atomic_spin_moment_μB": 1.33}, "structure": {"cell": {"a": 2.896, "b": 7.855, "c": 2.932}, "sites": [["Cr", "4c", 0, 0.1455, 0.25], ["B", "4c", 0, 0.4352, 0.25]], "relaxed_in": "PBE0", "starting_structure": "a measured one from the Crystallography Open Database", "before_relaxation": {"space_group": "Cmcm", "cell": {"a": 2.969, "b": 7.858, "c": 2.932}, "sites": [["Cr", "4c", 0, 0.1445, 0.25], ["B", "4c", 0, 0.435, 0.25]]}}, "measured": ["Measured at an unlisted temperature: a = 2.969 Å, b = 7.858 Å and c = 2.932 Å (Wyckoff, Crystal Structures, volume 1, 1963; COD 9008948). The relaxed volume is 2.5% smaller. In the measured cell, the relaxed fractional coordinates put every atom within 0.01 Å of its measured place."], "notes_on_the_results": {"notes": ["Relaxed CrB: space group Cmcm, 4 atoms in the primitive cell, 8.34 Å³ per atom, 6.26 g/cm³", "Neighbours: Cr has 7 B (4 at 2.16, 2 at 2.20 and 1 at 2.28 Å) and 10 Cr at 2.63 to 2.93 Å. B has 2 B at 1.78 Å (110° apart) and 7 Cr (4 at 2.16, 2 at 2.20 and 1 at 2.28 Å).", "Formation energy: −0.091 eV per atom, from antiferromagnetic bcc Cr (space group Im-3m) and α-rhombohedral B (space group R-3m).", "Magnetism: ferrimagnetic, with a net moment of 0.08 μB per formula unit (μ₀M = 0.053 T). Spins are opposed in half of the Cr–Cr pairs at 2.63 Å and in half at 2.71 Å. The moments within atomic spheres, whose radii are about 0.4 of each atom's shortest bond and so grow with it, are Cr 1.33 and −1.18; B ±0.04 μB. This order is the lowest that a search in r²SCAN found from 15 collinear starts. In r²SCAN itself, the best order with opposed spins lies 7.7 meV per Cr below parallel spins.", "This order strains the crystal by up to 0.2% and shifts atoms by up to 0.02 Å, which is averaged out in the structure above.", "r²SCAN had relaxed the crystal to 8.27 Å³ per atom.", "Band gap (PBE0): none, so it is a metal."], "on_the_method": {"caveats": ["Its ground state is ferrimagnetic by opposed spins, unequal in size or number, on sites that are all alike in the starting structure."]}}, "run_times": {"this_calculation": ["r²SCAN single point, 22 runs: from 4 s (4 atoms, 972 k-points, light settings) to 11 s (4 atoms, 864 k-points, spin-polarised, light settings) on 4 vCPUs (AMD EPYC), summing to 2.9 min.", "r²SCAN single point, 8 runs (spin-polarised): from 6 s (8 atoms, 486 k-points, light settings) to 24 s (4 atoms, 6,480 k-points) on 16 vCPUs, summing to 2.0 min.", "r²SCAN relaxation (4 atoms, 1,200 k-points, 6 steps): 9 s on 4 vCPUs (AMD EPYC).", "r²SCAN relaxation, 6 runs: from 9 s (4 atoms, 6,912 k-points, 7 steps) to 35 s (8 atoms, 486 k-points, spin-polarised, 9 steps) on 16 vCPUs, summing to 1.9 min.", "PBE0 single point, 5 runs: from 58 s (4 atoms, 768 k-points) to 19 min (8 atoms, 384 k-points, spin-polarised) on 16 vCPUs, summing to 44 min.", "PBE0 single point, with its SCF unconverged (8 atoms, 384 k-points, spin-polarised): 94 s on 16 vCPUs (Intel Xeon).", "PBE0 relaxation, 2 runs (spin-polarised): 7.8 min (4 atoms, 768 k-points, 7 steps) and 37 min (8 atoms, 384 k-points, 8 steps) on 16 vCPUs.", "Together these used 25 vCPU-hours."]}}